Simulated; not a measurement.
{"formula": "C13H6O4S5", "space_group": "Cm", "property": "orbital make-up of the electronic states", "method": {"name": "r²SCAN+rVV10, with Löwdin's projections of the states", "program": "our DFT code", "known_error": "In our tests on 61 crystals, our DFT code and VASP agreed within 0.05 eV on a centre and 1 point on a share nine times in ten, but another choice of orbitals often changes a share by 10 to 60% of itself, and typically moves a centre by 0.1 eV, or by 0.3 for an early metal's d and 0.7 for a metal's p."}, "notes": ["Our DFT code projects the states on free atoms' orbitals, made orthogonal by Löwdin's method, and our own script averages over energy, so counts and shares are approximate.", "A shell's centre is the mean energy of the middle 80% of its filled states, over all its element's atoms, and its marks are the means around their 10% and 90% points. Its count includes its share of the bonds, so a formally empty shell has one too.", "Energies are from the valence-band top, and states are counted down to −12 eV. A shell may have gaps between its marks, so its centre is a mean and needn't be a level. Weight in a distant band can pull a mark far out, and the centre too.", "The shares of the highest filled and the lowest empty state are means over any states that are degenerate with them. Those within 0.3 eV can differ, since a flatter band nearby can outweigh that state.", "The rest of the states lies in shells that aren't named, such as most elements' outer s, or in no orbital, as between the atoms.", "The remaining notes are on the crystal's structure and ground state.", "In a crystal of molecules, the gap in r²SCAN+rVV10 was typically 35 to 45% narrower than by G₀W₀ in our tests."], "caution": "Some of these results are doubtful; see the notes after them.", "structure": {"cell": {"a": 7.026, "b": 24.541, "c": 4.756, "beta": 118.02}, "sites": [["C", "2a", 0, 0, 0], ["C", "4b", 0.0096, 0.3425, 0.8333], ["C", "4b", 0.1401, 0.373, 0.1187], ["C", "4b", 0.2114, 0.4721, 0.4319], ["C", "4b", 0.2728, 0.1913, 0.3628], ["C", "4b", 0.3258, 0.1447, 0.5588], ["C", "4b", 0.4261, 0.2295, 0.5298], ["H", "4b", 0.1374, 0.1964, 0.129], ["H", "4b", 0.2416, 0.1061, 0.504], ["H", "4b", 0.4485, 0.2712, 0.479], ["O", "4b", 0.072, 0.2903, 0.8159], ["O", "4b", 0.3115, 0.3583, 0.3367], ["S", "2a", 0.1887, 0, 0.3759], ["S", "4b", 0.0092, 0.4363, 0.1177], ["S", "4b", 0.3987, 0.4411, 0.7824]], "relaxed_in": "r²SCAN+rVV10", "starting_structure": "a measured one from the Crystallography Open Database"}, "values": {"filled_shells": {"C 2p": {"electrons_per_atom": 2.6, "centre_eV": -5.67, "lower_mark_eV": -10.2, "upper_mark_eV": -1.6}, "H 1s": {"electrons_per_atom": 0.7, "centre_eV": -7.18, "lower_mark_eV": -10.7, "upper_mark_eV": -5.0}, "O 2p": {"electrons_per_atom": 4.3, "centre_eV": -5.26, "lower_mark_eV": -8.9, "upper_mark_eV": -1.8}, "S 3p": {"electrons_per_atom": 3.8, "centre_eV": -3.47, "lower_mark_eV": -7.8, "upper_mark_eV": -0.4}}, "shares_within_0.3_eV_of_the_valence_band_top_percent": {"S 3p": 65, "C 2p": 28, "O 2p": 4, "the rest": 3}, "shares_within_0.3_eV_of_the_conduction_band_bottom_percent": {"C 2p": 63, "O 2p": 20, "S 3p": 11, "the rest": 6}, "shares_of_the_highest_filled_state_percent": {"S 3p": 66, "C 2p": 27, "O 2p": 4, "the rest": 3}, "shares_of_the_lowest_empty_state_percent": {"C 2p": 57, "S 3p": 22, "O 2p": 15, "the rest": 6}}, "ground_state": {"method": "r²SCAN+rVV10", "program": "our DFT code", "energy_above_hull_meV_per_atom": 331, "magnetic_order": "none"}, "notes_on_the_results": {"notes": ["What a shell has below the lowest energy that is counted, as in the 2s bands of N, O and F, is left out, so its count can be short. That limit may run through a band here, so the marks and centres of C 2p and H 1s may depend on it.", "The remaining notes are on the crystal's structure and ground state.", "Its volume ends 6% smaller than in the measured structure from which it began. The calculation leaves out thermal and zero-point expansion."]}, "run_times": {"this_property": ["Our DFT code, r²SCAN+rVV10 single point with density of states (28 atoms, 6×6×6 k-mesh, 12×12×12 k-mesh for the density of states): 2.0 min on 16 vCPUs (AMD EPYC)."]}}